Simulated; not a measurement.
{"formula": "KTiBr4", "space_group": "P-1", "property": "refractive index and optical absorption", "method": {"name": "r²SCAN+U+rVV10 by independent particles, moved to HSE06's gap, without excitons, local fields, phonons or spin–orbit coupling", "program": "dft", "known_error": "We have no test on magnets, and in our tests on 54 other crystals with direct gaps over 1.2 eV, it missed the refractive index measured below the gap by 3% on average."}, "notes": ["In a magnet one shift for all transitions is crude, and those within an ion's own shell, which colour many such crystals, are missing.", "The onsets share the error of HSE06's gap. In our tests on 44 magnetic insulators of 3d metals, HSE06 missed the measured gap, mostly an edge of absorption, by 0.7 eV on average, and was usually too wide.", "The remaining notes are on the crystal's structure and ground state.", "In our tests on five chlorides and bromides, the gap in r²SCAN with a U was up to 1.5 eV too narrow.", "r²SCAN+U+rVV10 can choose the wrong magnetic order, or give one to a crystal that really has none.", "A U can give moments to a compound with one d electron that really has none, as it does the metal SrVO₃, and VO₂, whose ions really pair.", "With a U, an order of the d orbitals can distort a crystal far more than it really does."], "structure": {"cell": {"a": 6.812, "b": 7.746, "c": 7.892, "alpha": 104.75, "beta": 106.65, "gamma": 97.83}, "sites": [["K", "2i", 0.0887, 0.3535, 0.2401], ["Ti", "2i", 0.4966, 0.9948, 0.25], ["Br", "2i", 0.248, 0.0582, 0.95], ["Br", "2i", 0.2495, 0.0547, 0.4535], ["Br", "2i", 0.3207, 0.6629, 0.1147], ["Br", "2i", 0.3372, 0.6653, 0.6323]], "relaxed_in": "r²SCAN+U+rVV10 (U = 1.4 eV on Ti)", "starting_structure": "a calculated one from the Alexandria database"}, "values": {"refractive_index_at_long_wavelengths": 1.89, "electronic_permittivity": 3.57, "refractive_index_at_589_nm": 1.96, "refractive_index_at_589_nm_by_polarisation": {"at 22° from a": 1.86, "along c": 1.96, "at 31° from b": 2.07}, "birefringence_at_long_wavelengths": 0.159, "birefringence_at_589_nm": 0.205, "abbe_number": 15, "onset_of_direct_absorption_at_1_per_μm_eV": 3.63, "onset_above_band_gap_eV": 0.77, "onset_of_direct_absorption_at_10_per_μm_eV": 3.74, "direct_absorption_at_589_nm_per_μm": 0, "efficiency_of_an_ideal_solar_cell_0.5_μm_thick_by_direct_absorption_percent": 2.6}, "ground_state": {"method": "r²SCAN+U+rVV10", "program": "dft", "energy_above_hull_meV_per_atom": 10, "magnetic_order": "antiferromagnetic", "kind_of_order_is_decided_in_this_method": false}, "notes_on_the_results": {"notes": ["Every transition is moved up by 0.90 eV, which makes the least direct gap 2.94 eV, as in HSE06. The band gap in HSE06 is 2.86 eV, and without phonons nothing is absorbed between the two.", "The transition across r²SCAN+U+rVV10's least direct gap is forbidden or nearly so: its Kane energy 2|p|²/m is under 0.01 eV. The first transition at that point whose mean Kane energy is 1 eV or more lies 2.71 eV higher.", "Direct absorption that is under 1 per μm, but can still matter in a thick piece, begins at the least direct gap of 2.94 eV.", "Some polarisation reaches 1 per μm at 2.97 eV, and at 3.81 eV all of them do, a spread of 0.84 eV. The first polarisation lies at 53° from a and the last at 18° from a, 61° apart. In between, the strongest absorption falls back to 0.19 per μm, at 3.56 eV.", "Up to 10 eV, the mean ε₂, smoothed by 0.1 eV, has 5 peaks, of which the lowest in energy and the most prominent are 2.7 at 4.1 eV, 2.8 at 4.7 eV, 2.8 at 6.0 eV and 3.0 at 6.7 eV.", "Sunlight (AM1.5G) offers 2.7 mA/cm² above the band gap of 2.86 eV, of which a film 500 nm thick on a mirror, with no reflection at its front, absorbs 1.1 by direct transitions. With only the radiative loss of a perfect absorber with that gap, a film's efficiency would be 2.6%.", "The remaining notes are on the crystal's structure and ground state.", "The crystal's relaxation began in space group C2/c with 12 atoms in the primitive cell, and didn't keep that symmetry."]}, "run_times": {"this_property": ["HSE06 single point with band energies (24 atoms, 12 k-points, bands at 8 k-points, spin-polarised): 49 s on 32 vCPUs (Intel Xeon).", "r²SCAN+U+rVV10 single point with independent-particle optics (24 atoms, 64 k-points, 248 bands, k·p interpolation between the k-points, spin-polarised): 3.0 min on 16 vCPUs (Intel Xeon).", "r²SCAN+U+rVV10 single point with independent-particle optics (24 atoms, 64 k-points, 1 k-point for the optics, 66 empty bands, spin-polarised): 3.1 min on 16 vCPUs (Intel Xeon).", "Together these used 2.1 vCPU-hours."]}}